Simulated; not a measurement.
{"formula": "Ti6FeSb2", "space_group": "P-62m", "property": "magnetic ground state among collinear orders", "method": {"name": "r²SCAN", "program": "dft", "known_error": "On metals of V to Ni other than oxides and halides in our tests, it told rightly whether a magnet has a net moment or is an antiferromagnet in 82 of 96, made strong magnets' net moments 14% too large on average, and gave moments to 13 of 22 that have no magnetic order. Its competing phases and elements may have used any of our builds. Put on one zero, their energies agreed within 0.13 meV per atom in nine of ten, but about one magnetic run in fifty ended in another state."}, "notes": ["The moments are spins alone, and a site's is that within a sphere whose radius is about 0.4 of its atom's shortest bond.", "A label such as Ti1 counts that element's sites, in the structure's order.", "The values with spin–orbit coupling rest on a further run, with no atom moved and the spins started along c. All the others leave it out.", "Moments that are too large can reverse the polarisation's sign, as they do in iron.", "r²SCAN puts the magnetic metals Cr, Fe and Co too low in energy beside many of their compounds, so one that has been made can seem unstable, most of all where that element is among its competing phases.", "In our tests r²SCAN made most magnetic metals' net moments too large, a few by over half. A weak moment can be several times too large, and even a large one may not be real."], "caution": "Some of these results are doubtful; see the notes after them.", "values": {"magnetic_order": "ferromagnetic", "kind_of_order_is_decided_in_this_method": true, "net_moment_μB_per_formula_unit": 0.76, "magnetisation_T": 0.057, "site_moments_μB": {"Ti1": 0.06, "Ti2": -0.23, "Fe": 1.5}, "spin_polarisation_at_fermi_level_percent": -11, "with_spin_orbit": {"sizes_of_spin_moments_μB": {"Ti": {"from": 0.07, "to": 0.23}, "Fe": 1.49}, "net_spin_moment_μB_per_formula_unit": 0.74}, "without_it_on_the_same_k_points": {"sizes_of_spin_moments_μB": {"Ti": {"from": 0.07, "to": 0.23}, "Fe": 1.49}, "net_spin_moment_μB_per_formula_unit": 0.74}, "list_of_orders": [{"order": "parallel spins", "energy_meV_per_magnetic_atom": 0}, {"order": "spins opposed in none of the Fe–Fe pairs at 3.38 Å and 2/3 at 7.31 Å", "energy_meV_per_magnetic_atom": 10.5}, {"order": "spins opposed in all of the Ti1–Ti1 pairs at 3.38 Å, all of the Fe–Fe pairs at 3.38 Å and 2/3 at 7.31 Å (0.4 μB on Ti and 1.0 μB on Fe)", "energy_meV_per_magnetic_atom": 38}]}, "structure": {"cell": {"a": 7.314, "c": 3.382}, "sites": [["Ti", "3f", 0.3888, 0, 0], ["Ti", "3g", 0.7598, 0, 0.5], ["Fe", "1a", 0, 0, 0], ["Sb", "2d", "1/3", "2/3", 0.5]], "relaxed_in": "r²SCAN", "starting_structure": "a calculated one from the Alexandria database"}, "ground_state": {"method": "r²SCAN", "program": "dft", "energy_above_hull_meV_per_atom": 42}, "notes_on_the_results": {"notes": ["By their coarse meshes of k-points, the list's energies can be several meV off.", "The polarisation is averaged over about 0.1 eV, and is negative since it favours the minority spin.", "This is the lowest state found from 11 collinear starts. The list's distances and energies, per Fe, are from rougher runs with fewer k-points, on the structure relaxed from parallel spins. With the full k-points, and relaxed only where that promised a gain, the best other state lies 9.5 meV per Fe higher. The list leaves out further states, from +52 up."]}}